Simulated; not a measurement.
{"formula": "C14H10Cl2Fe2O4Si", "space_group": "C2/c", "property": "effective masses", "method": {"name": "r²SCAN+rVV10 without spin–orbit coupling or phonons, as the bare bands' conductivity masses, averaged over each edge's carriers at 300 K", "program": "The DFT code and BoltzTraP2 26.3.1"}, "notes": ["A carrier's mass is the harmonic mean over directions.", "The distance to the next band is the least at one k-point, among the states within 0.1 eV of the edge.", "A density-of-states mass gives the effective density of states at 300 K, and can lie under the conductivity mass where a band isn't parabolic.", "Values are capped at 50 mₑ. A heavier mass is only rough, and the interpolation's noise can make it far too light.", "Coordinates of k are in the reciprocal axes of the conventional cell.", "The remaining notes are on the crystal's structure and ground state.", "In a crystal of molecules, the gap in r²SCAN+rVV10 was typically 35 to 45% narrower than by G₀W₀ in our tests."], "caution": "Some of these results are doubtful; see the notes after them.", "values": {"electron_mass_mₑ": 9.6, "electron_masses_by_direction_mₑ": {"along b": 6.6, "at 18° from a": 12, "at 18° from the normal to the ab plane": 14}, "electron_density_of_states_mass_mₑ": 5.9, "effective_density_of_conduction_states_at_300_K_per_cm3": 3.6e+20, "conduction_bottom_at": "Γ", "distance_to_the_next_conduction_band_eV": 0.0, "hole_mass_mₑ": 25, "hole_masses_by_direction_mₑ": {"at 17° from c": 15, "along b": 28, "at 17° from the normal to the bc plane": "over 50"}, "hole_density_of_states_mass_mₑ": 14, "effective_density_of_valence_states_at_300_K_per_cm3": 1.3e+21, "valence_top_at": "zone-boundary point k = (0.5, 0.5, 0)", "distance_to_the_next_valence_band_eV": 0.0}, "structure": {"cell": {"a": 18.691, "b": 7.435, "c": 13.33, "beta": 120.97}, "sites": [["Fe", "8f", 0.1235, 0.2433, 0.3056], ["H", "8f", 0.0109, 0.1944, 0.0578], ["H", "8f", 0.039, 0.0879, 0.7017], ["H", "8f", 0.1558, 0.3568, 0.1279], ["H", "8f", 0.2031, 0.0983, 0.86], ["H", "8f", 0.2233, 0.3239, 0.6861], ["Si", "4e", 0, 0.387, 0.25], ["C", "8f", 0.0701, 0.1536, 0.1313], ["C", "8f", 0.085, 0.0053, 0.2068], ["C", "8f", 0.1273, 0.1792, 0.4326], ["C", "8f", 0.1475, 0.2389, 0.1679], ["C", "8f", 0.1714, 0.4483, 0.3616], ["C", "8f", 0.1727, -0.0022, 0.2896], ["C", "8f", 0.2113, 0.1417, 0.2657], ["O", "8f", 0.1317, 0.135, 0.5186], ["O", "8f", 0.2051, 0.4171, 0.9], ["Cl", "8f", 0.0184, 0.427, 0.884]], "relaxed_in": "r²SCAN+rVV10", "starting_structure": "a measured one from the Crystallography Open Database"}, "ground_state": {"method": "r²SCAN+rVV10", "program": "dft", "energy_above_hull_meV_per_atom": 330, "magnetic_order": "none"}, "notes_on_the_results": {"notes": ["Holes, whose edge lies at the zone-boundary point k = (0.5, 0.5, 0): 14.8 mₑ at 17° from c, 28.1 along b and 53 at 17° from the normal to the bc plane, with a harmonic mean of 24.6. Their density-of-states mass, with all bands and valleys, is 13.8 mₑ. At the edge's own wavevector, the next band lies 0.06 eV lower. Among the states within 0.1 eV of the edge, that vertical distance falls to zero.", "HSE06 puts the valence top at zone-boundary point k = (1, 0, 0), so the holes' masses may differ from these."], "on_the_method": {"known_error": "We have no test on crystals of molecules or on bands as narrow as its electrons' and holes', whose masses depend strongly on the functional, and whose real carriers often hop as small polarons."}}, "run_times": {"this_property": ["r²SCAN+rVV10 single point with band energies, 5 runs (66 atoms, 12 k-points): from 10 s (bands at 1 k-point) to 5.3 min (bands at 320 k-points) on 16 vCPUs, summing to 11 min.", "BoltzTraP2, band interpolation and Boltzmann transport (66 atoms, 16 bands, 123 irreducible k-points): 3 s on 4 vCPUs (AMD EPYC).", "Together these used 2.8 vCPU-hours."]}}